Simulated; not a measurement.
{"formula": "C12H24HgI2O6", "space_group": "C2/m", "property": "Bader charges", "method": {"name": "r²SCAN+rVV10, with Bader's analysis of the density", "program": "our DFT code", "known_error": "In our tests on over 100 crystals, our DFT code's and VASP's mean charges of an element differed by 0.01 e in the median, and by about 0.3 e at most, in perchlorates, where our DFT code's match a calculation with all the electrons."}, "notes": ["A Bader charge is not an oxidation state: in a salt it's usually smaller, and in an alloy it also counts how the atoms share the space.", "Our own script averages the atoms' charges, and gives any maximum of the density on a bond between two like atoms of a non-metal or metalloid to those atoms.", "The values leave out spin–orbit coupling.", "The remaining notes are on the crystal's structure and ground state.", "In a crystal of molecules, the gap in r²SCAN+rVV10 was typically 35 to 45% narrower than by G₀W₀ in our tests.", "With spin–orbit coupling a gap in r²SCAN+rVV10 is usually too narrow, so it needn't be nearer the real one than the gap without."], "structure": {"cell": {"a": 12.789, "b": 11.239, "c": 8.984, "beta": 135.34}, "sites": [["Hg", "2a", 0, 0, 0], ["H", "8j", 0.0257, 0.3932, 0.6715], ["H", "8j", 0.1078, 0.3064, 0.2406], ["H", "8j", 0.131, 0.4014, 0.1079], ["H", "8j", 0.1437, 0.2081, 0.7357], ["H", "8j", 0.171, 0.2953, 0.6], ["H", "8j", 0.2, 0.397, 0.942], ["C", "8j", 0.0827, 0.3165, 0.0961], ["C", "8j", 0.1468, 0.3958, 0.7782], ["C", "8j", 0.1986, 0.2879, 0.7468], ["O", "4i", 0.3139, 0, 0.2622], ["O", "8j", 0.1447, 0.2212, 0.0769], ["I", "4i", 0.0761, 0, 0.362]], "relaxed_in": "r²SCAN+rVV10", "starting_structure": "a measured one from the Crystallography Open Database"}, "values": {"mean_charges_e": {"Hg": 0.67, "H": 0.03, "C": 0.51, "O": -1.12, "I": -0.33}, "mean_basin_volumes_Å3": {"Hg": 21.9, "H": 6.8, "C": 7.2, "O": 12.4, "I": 51.6}}, "ground_state": {"method": "r²SCAN+rVV10", "program": "our DFT code", "energy_above_hull_meV_per_atom": 194, "magnetic_order": "none"}, "notes_on_the_results": {"notes": ["The remaining notes are on the crystal's structure and ground state.", "Its volume ends 6% smaller than in the measured structure from which it began. The calculation leaves out thermal and zero-point expansion."]}, "run_times": {"this_property": ["Our DFT code, r²SCAN+rVV10 single point with Bader charges (45 atoms, 105 k-points): 25 s on 16 vCPUs (AMD EPYC)."]}}